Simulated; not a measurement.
{"formula": "VRuAg2", "space_group": "P4/nmm", "property": "magnetic ground state among collinear orders", "method": {"name": "r²SCAN", "program": "dft", "known_error": "On metals of V to Ni other than oxides and halides in our tests, it told rightly whether a magnet has a net moment or is an antiferromagnet in 82 of 96, made strong magnets' net moments 14% too large on average, and gave moments to 13 of 22 that have no magnetic order. Its competing phases and elements may have used any of our builds. Put on one zero, their energies agreed within 0.13 meV per atom in nine of ten, but about one magnetic run in fifty ended in another state."}, "structure": {"origin_choice": 2, "cell": {"a": 2.939, "c": 14.305}, "sites": [["V", "2c", 0.25, 0.25, 0.0546], ["Ru", "2c", 0.25, 0.25, 0.8532], ["Ag", "2c", 0.25, 0.25, 0.2901], ["Ag", "2c", 0.25, 0.25, 0.5704]], "relaxed_in": "r²SCAN", "starting_structure": "a calculated one from the Alexandria database"}, "values": {"magnetic_order": "none", "kind_of_order_is_decided_in_this_method": true, "net_moment_μB_per_formula_unit": 0.0}, "ground_state": {"method": "r²SCAN", "program": "dft", "energy_above_hull_meV_per_atom": 97}, "notes_on_the_results": {"notes": ["No lower state came from starting with parallel or opposed spins."]}}